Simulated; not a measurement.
{"formula": "CHN5O2", "space_group": "P2_1", "property": "effective masses", "method": {"name": "r²SCAN+rVV10 without spin–orbit coupling or phonons, as the bare bands' conductivity masses, averaged over each edge's carriers at 300 K", "program": "The DFT code and BoltzTraP2 26.3.1"}, "notes": ["A carrier's mass is the harmonic mean over directions.", "The distance to the next band is the least at one k-point, among the states within 0.1 eV of the edge.", "A density-of-states mass gives the effective density of states at 300 K, and can lie under the conductivity mass where a band isn't parabolic.", "Values are capped at 50 mₑ. A heavier mass is only rough, and the interpolation's noise can make it far too light.", "Coordinates of k are in the reciprocal axes of the conventional cell.", "The remaining notes are on the crystal's structure and ground state.", "In a crystal of molecules, the gap in r²SCAN+rVV10 was typically 35 to 45% narrower than by G₀W₀ in our tests."], "caution": "Some of these results are doubtful; see the notes after them.", "structure": {"cell": {"a": 5.216, "b": 9.343, "c": 8.181, "beta": 106.14}, "sites": [["C", "2a", 0.1825, 0, 0.3515], ["C", "2a", 0.2935, 0.8146, 0.9143], ["H", "2a", 0.1659, 0.518, 0.2117], ["H", "2a", 0.4867, 0.271, 0.4945], ["O", "2a", 0.0324, 0.2871, 0.6849], ["O", "2a", 0.2413, 0.4726, 0.8195], ["O", "2a", 0.3552, 0.1617, 0.0166], ["O", "2a", 0.3849, 0.6735, 0.1498], ["N", "2a", -0.0036, 0.9523, 0.8087], ["N", "2a", 0.0477, 0.4132, 0.7246], ["N", "2a", 0.0801, 0.8725, 0.9445], ["N", "2a", 0.1453, 0.9465, 0.7018], ["N", "2a", 0.1747, 0.141, 0.3605], ["N", "2a", 0.3391, 0.8575, 0.7689], ["N", "2a", 0.4188, 0.944, 0.434], ["N", "2a", 0.4181, 0.1677, 0.4538], ["N", "2a", 0.431, 0.5534, 0.5007], ["N", "2a", 0.4545, 0.709, 0.0242]], "relaxed_in": "r²SCAN+rVV10", "starting_structure": "a measured one from the Crystallography Open Database"}, "values": {"electron_mass_mₑ": 5.4, "electron_masses_by_direction_mₑ": {"along b": 3.5, "along a": 4.0, "normal to the ab plane": "over 50"}, "electron_density_of_states_mass_mₑ": 5.3, "effective_density_of_conduction_states_at_300_K_per_cm3": 3e+20, "conduction_bottom_at": "zone-boundary point k = (0.5, 0, 0)", "distance_to_the_next_conduction_band_eV": 0.02, "hole_mass_mₑ": 41, "hole_masses_by_direction_mₑ": {"along b": 31, "at 2° from the normal to the ab plane": 39, "at 2° from a": "over 50"}, "hole_density_of_states_mass_mₑ": 28, "effective_density_of_valence_states_at_300_K_per_cm3": 3.6e+21, "valence_top_at": "near k = (0.27, 0.04, 0.19)", "distance_to_the_next_valence_band_eV": 0.0}, "ground_state": {"method": "r²SCAN+rVV10", "program": "dft", "energy_above_hull_meV_per_atom": 677, "magnetic_order": "none"}, "notes_on_the_results": {"notes": ["Electrons, whose edge lies at the zone-boundary point k = (0.5, 0, 0): 3.45 mₑ along b, 4.03 along a and 61 normal to the ab plane, with a harmonic mean of 5.41. Their density-of-states mass, with all bands and valleys, is 5.28 mₑ. At the edge's own wavevector, the next band lies 0.19 eV higher. Among the states within 0.1 eV of the edge, that vertical distance falls to about 0.02 eV.", "Holes, whose edge lies at a point near k = (0.27, 0.04, 0.19): 30.9 mₑ along b, 39.1 at 2° from the normal to the ab plane and 64 at 2° from a, with a harmonic mean of 40.8. Their density-of-states mass, with all bands and valleys, is 27.6 mₑ. At the edge's own wavevector, the next band lies 0.05 eV lower. Among the states within 0.1 eV of the edge, that vertical distance falls to zero.", "HSE06 puts the valence top at zone-boundary point k = (0, 0, 0.5), so the holes' masses may differ from these."], "on_the_method": {"known_error": "We have no test on crystals of molecules or on bands as narrow as its electrons' and holes', whose masses depend strongly on the functional, and whose real carriers often hop as small polarons."}}, "run_times": {"this_property": ["r²SCAN+rVV10 single point with band energies, 6 runs (36 atoms, 36 k-points): from 13 s (bands at 1 k-point) to 70 s (bands at 320 k-points) on 16 vCPUs (AMD EPYC), summing to 4.0 min.", "BoltzTraP2, band interpolation and Boltzmann transport (36 atoms, 12 bands, 301 irreducible k-points): 6 s on 4 vCPUs (AMD EPYC).", "Together these used 64 vCPU-minutes."]}}